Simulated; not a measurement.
{"formula": "Ti7VN8", "space_group": "Fm-3m", "property": "core-level shift in X-ray photoemission", "of": {"line": "V 2p", "reference": "vanadium, in space group 229"}, "method": {"name": "r²SCAN without spin–orbit coupling, with a core electron lifted to the Fermi level on one atom in a supercell of 64 atoms, and the valence electrons relaxed (ΔSCF). Our own script subtracts the reference crystal's result", "program": "VASP 6.6.1", "known_error": "Our only tests on magnets were ten lines of Fe, Co, Ni, NiO, Co₃Sn₂S₂, CuBi₂O₄ and VN (to which r²SCAN gives moments), of which divalent Cu's lay 1.5 eV below the measured one, and the others from 0.7 below to 0.4 above, while in ionic oxides without moments most lines were about 1 eV too high."}, "notes": ["A positive shift is a higher binding energy than the reference's. The initial-state part is from the level's depth in the ground state, and the screening part is positive where the hole is screened less well than in the reference. Satellites, vibrations and surfaces are left out.", "The level's depth is from the crystal's own cell, and the screening part from two runs of the supercell with the same settings, with the hole and without. There the hole's atom is a species of its own, and the others may have softer PAW files.", "The reference was calculated at its measured structure.", "The remaining notes are on the crystal's structure and ground state.", "r²SCAN can give a metal moments that are too large, or that the real one lacks, and can choose the wrong order."], "values": {"binding_energy_from_the_fermi_level_eV": 512.84, "binding_energy_shift_eV": 0.74, "initial_state_part_eV": 0.66, "screening_part_eV": 0.08, "counted_from": "the Fermi level", "reference_counted_from": "the Fermi level"}, "structure": {"cell": {"a": 8.452}, "sites": [["Ti", "4a", 0, 0, 0], ["Ti", "24d", 0, 0.25, 0.25], ["V", "4b", 0.5, 0.5, 0.5], ["N", "8c", 0.25, 0.25, 0.25], ["N", "24e", 0.249, 0, 0]], "relaxed_in": "r²SCAN", "starting_structure": "an ordered model of a disordered alloy, made by putting other elements into a structure from the Materials Project or the Crystallography Open Database and relaxing it with the learned potential PET-OMat"}, "ground_state": {"method": "r²SCAN", "program": "our DFT code", "energy_above_hull_meV_per_atom": 5, "magnetic_order": "ferrimagnetic"}, "notes_on_the_results": {"notes": ["The spins were started in the crystal's ferrimagnetic order. The reference, vanadium, is calculated with no moments allowed, so any shift includes what the moments themselves do. The calculated moment on V, if it is real, would split the line into a multiplet. That is left out, since the level is averaged over both spins, so a spectrum's tallest peak may lie elsewhere. The hole changes its atom's valence moment from 1.4 to 2.2 μB. A real line then has satellites, and this is the energy of its best screened part."]}, "run_times": {"this_property": ["VASP, r²SCAN ground state with its core levels, 2 runs: 14 s (1 atom, 25×25×25 k-mesh) and 5.4 min (16 atoms, 9×9×9 k-mesh, spin-polarised) on 16 vCPUs (AMD EPYC).", "VASP, r²SCAN ΔSCF core-level binding energy from a ground state and a core-hole run, 2 runs: 2.9 min (27 atoms, 4×4×4 k-mesh) and 21 min (64 atoms, 54 k-points, spin-polarised) on 16 vCPUs (AMD EPYC).", "Together these used 7.9 vCPU-hours.", "Its runs, timed or not, include those on its reference."]}}